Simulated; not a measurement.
{"formula": "Mn7Pd9", "space_group": "I4/mmm", "property": "Raman spectrum", "method": {"name": "harmonic modes at Γ, from force constants by displacements in r²SCAN", "program": "The DFT code, with our own scripts for the modes and their symmetries", "known_error": "In our tests on 8 metals, half of 23 measured Raman lines were met within 2.1%, but three were 13 to 15% off."}, "notes": ["The lines' areas aren't calculated.", "Scattering by magnons is left out.", "The k-points can move a metal's low modes far: in our tests a denser mesh raised one by half in one metal, and made a large imaginary one real in another.", "The remaining notes are on the crystal's structure and ground state.", "r²SCAN can give a metal moments that are too large, or that the real one lacks, and can choose the wrong order.", "r²SCAN's large moments on Mn made several metals' volumes over 5% too large in our tests."], "caution": "Some of these results are doubtful; see the notes after them.", "values": {"lines_allowed_by_symmetry": 12, "strongest_line_cm-1": null, "strongest_line_percent_of_area": null, "strongest_line_efficiency_1e-9_per_cm_per_sr": null, "total_efficiency_1e-9_per_cm_per_sr": null, "lines": [{"frequency_cm-1": 100, "symmetry": "A1g", "kinetic_energy_and_motion": "Pd 72%, Mn 28%"}, {"frequency_cm-1": 101, "symmetry": "B1g", "kinetic_energy_and_motion": "Pd 78%, Mn 22%"}, {"frequency_cm-1": 115, "symmetry": "Eg", "kinetic_energy_and_motion": "Pd 77%, Mn 23%"}, {"frequency_cm-1": 118, "symmetry": "B1g", "kinetic_energy_and_motion": "Pd 90%"}, {"frequency_cm-1": 131, "symmetry": "Eg", "kinetic_energy_and_motion": "Pd 99%"}, {"frequency_cm-1": 152, "symmetry": "Eg", "kinetic_energy_and_motion": "Pd 100%"}, {"frequency_cm-1": 176, "symmetry": "B2g", "kinetic_energy_and_motion": "Pd 81%, Mn 19%"}, {"frequency_cm-1": 182, "symmetry": "A1g", "kinetic_energy_and_motion": "Pd 94%"}, {"frequency_cm-1": 185, "symmetry": "B2g", "kinetic_energy_and_motion": "Mn 81%, Pd 19%"}, {"frequency_cm-1": 195, "symmetry": "B1g", "kinetic_energy_and_motion": "Mn 68%, Pd 32%"}, {"frequency_cm-1": 198, "symmetry": "A1g", "kinetic_energy_and_motion": "Mn 66%, Pd 34%"}, {"frequency_cm-1": 208, "symmetry": "Eg", "kinetic_energy_and_motion": "Mn 76%, Pd 24%"}], "optical_modes_by_where_symmetry_allows_them": {"Raman": "3A1g + 3B1g + 2B2g + 4Eg", "infrared": "5A2u + 8Eu", "neither Raman nor infrared": "A1u + 2A2g + 2B1u + 3B2u"}}, "structure": {"cell": {"a": 8.037, "c": 7.321}, "sites": [["Mn", "2a", 0, 0, 0], ["Mn", "4c", 0, 0.5, 0], ["Mn", "8h", 0.2589, 0.2589, 0], ["Pd", "2b", 0, 0, 0.5], ["Pd", "16n", 0, 0.2518, 0.2399]], "relaxed_in": "r²SCAN", "starting_structure": "a calculated one from the Materials Cloud three-dimensional crystals database, as copied in the data set Massive Atomic Diversity"}, "ground_state": {"method": "r²SCAN", "program": "dft", "energy_above_hull_meV_per_atom": 0, "magnetic_order": "ferrimagnetic"}, "notes_on_the_results": {"notes": ["In r²SCAN the crystal has no gap, so any laser would be in resonance.", "A separate calculation of its harmonic spectrum, by frozen waves, found no imaginary mode at its own wavevectors."]}, "run_times": {"this_property": ["r²SCAN finite-difference Γ-point phonons with their ground state (16 atoms, 360 k-points, spin-polarised): 18 min on 16 vCPUs (AMD EPYC)."]}}